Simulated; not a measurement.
{"formula": "ZnSiAsP", "space_group": "Cc", "property": "point defect", "of": {"defect": "Mn on Zn's site"}, "method": {"name": "r²SCAN supercell at one k-point, searched from several starting structures in PBEsol, corrected for its size, and set against HSE06's band edges", "program": "VASP 6.6.1, with our DFT code for the band edges and the permittivity, and pydefect 0.10.1 for the correction", "known_error": "Twenty-nine levels of Ti to Cu, nearly all in tetrahedral semiconductors, were 0.2 eV from measured ones on average, but both in gaps of over 3.5 eV were 0.8 too high; formation energies were 0.5 eV off for Schottky and Frenkel pairs, nearly all in halides, and a like calculation of neutral oxygen vacancies was 0.8 eV off."}, "notes": ["Charges from +3 to −3 were calculated, in a supercell of 48 atoms whose images lie 10.2 Å apart. There, at one mean-value k-point, away from Γ, VASP relaxed 35 defect structures with PBEsol, and then, with r²SCAN, the best at each charge that the defect held. A relaxation stops, often at its first step in the second functional, once it is predicted to gain under 4 meV more in the first or 8 meV in the second, and that gain is counted. One that runs out of steps may have up to 50 meV left. The size correction (after Kumagai and Oba) uses a static permittivity of 11.8 to 12.0 by axis.", "The remaining notes are on the crystal's structure and ground state.", "The gap in r²SCAN is typically 20 to 30% too narrow, by our tests."], "caution": "Some of these results are doubtful; see the notes after them.", "values": {"host_band_gap_eV": 1.81, "stable_charges": [0], "further_charges_may_be_stable": true, "transition_levels": [], "formation_energy_with_fermi_level_at_valence_band_top_eV": {"+1": 0.43, "0": 0.26, "-1": 2.3, "-2": 4.79}, "formation_energy_with_fermi_level_in_mid_gap_eV": 0.26, "growth_for_these_energies": {"favours_the_defect": "most", "chemical_potentials_from_elements_at_0_K_eV": {"Mn": -0.67, "Zn": -0.64}, "in_equilibrium_with": ["solid ZnSiAs₂ from the Materials Project", "solid MnAs from the Materials Project", "solid SiAs (structure by analogy)"]}, "unpaired_electrons": {"0": 5}}, "structure": {"cell": {"a": 7.771, "b": 7.766, "c": 6.576, "beta": 125.75}, "sites": [["Zn", "4a", 0, 0.1338, 0], ["Si", "4a", 0.0137, 0.3803, 0.4998], ["As", "4a", 0.1403, 0.1307, 0.7499], ["P", "4a", 0.1256, 0.3842, 0.2502]], "relaxed_in": "r²SCAN", "starting_structure": "a calculated one from the Open Quantum Materials Database"}, "ground_state": {"method": "r²SCAN", "program": "our DFT code", "energy_above_hull_meV_per_atom": 4, "magnetic_order": "none"}, "notes_on_the_results": {"notes": ["Aligned by the mean electrostatic potential, HSE06's valence-band top lies 0.27 eV below r²SCAN's, and its conduction-band bottom 0.11 eV above r²SCAN's, whose gap is 1.43 eV with the supercell's settings. Unless it is said below, a deep level stays put while those edges move, so its depth changes by that edge's shift.", "The defect is neutral at every Fermi level, with no level in the gap. No positive state was found to be stable in the gap (though the crossing (+1/0) lies only 0.17 eV inside the valence band). No negative state was found to be stable in the gap (though the crossing (0/−1) lies only 0.23 eV inside the conduction band).", "At a charge of 0, with five unpaired electrons and 96% of the atoms' spin on one Mn, it has 2 P at 2.42 Å and 2 As at 2.50 Å, where Zn had 2 P at 2.36 Å and 2 As at 2.45 Å.", "These energies put the crystal 4 meV per atom above its competing phases of other formulas, which is within the functional's error, so it is taken as level with them, which narrows the chemical potentials' range or fixes them.", "Where Mn has a partly filled d or f shell, its levels are less sure, since r²SCAN misplaces such a shell. At a charge of +1 the defect misses being stable only because an empty level with a wide orbital is taken to move with the valence-band top. If that level is really the defect's own, the defect may turn positive in the gap after all.", "With the Fermi level at the valence-band top, the formation energy is 2.98 eV at a charge of +3, 1.84 eV at +2 and 7.62 eV at −3. By these runs those charges are never stable, and in a larger cell the defect may not keep them.", "Elemental Mn is taken as antiferromagnetic, body-centred cubic δ-Mn. That came out below α-Mn, the real form at room temperature, in the collinear magnetic orders that we calculated.", "At a charge of +1 and −2, where it isn't stable, the last carriers may be the band's own, which only so small a cell holds near the defect. Only the nearest neighbours are listed, so longer bonds may be left out."]}, "run_times": {"this_property": ["Our DFT code, r²SCAN single point (8 atoms, 60 k-points): 10 s on 4 vCPUs (AMD EPYC).", "Our DFT code, HSE06 single point with band energies (8 atoms, 100 k-points, bands at 3 k-points): 83 s on 16 vCPUs (AMD EPYC).", "Our DFT code, r²SCAN single point with band energies (8 atoms, 128 k-points, bands at 4 k-points): 17 s on 4 vCPUs (AMD EPYC).", "Our DFT code, r²SCAN DFPT Γ-point phonons, permittivity and Born charges with their ground state (8 atoms, 128 k-points, 432-point k-mesh for the density and further k-points of its own for the field's response): 75 s on 16 vCPUs (AMD EPYC).", "pydefect, finite-size charge corrections, 39 runs: 2 to 3 s each on 4 vCPUs (AMD EPYC), summing to 84 s.", "Its runs, timed or not, include those on the perfect crystal, and any on an element, but not those behind its hull of competing phases."]}}